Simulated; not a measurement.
{"formula": "Sr4Bi4Mn2Nb4O23", "space_group": "C2/m", "property": "Bader charges", "method": {"name": "r²SCAN+U (U = 1.7 eV on Mn), with Bader's analysis of the density", "program": "our DFT code", "known_error": "In our tests on over 100 crystals, our DFT code's and VASP's mean charges of an element differed by 0.01 e in the median, and by about 0.3 e at most, in perchlorates, where our DFT code's match a calculation with all the electrons."}, "notes": ["Sites are numbered by element in the order of the structure's list, and are given only where an element's atoms differ by 0.05 e or more.", "A Bader charge is not an oxidation state: in a salt it's usually smaller, and in an alloy it also counts how the atoms share the space.", "Our own script averages the atoms' charges, and gives any maximum of the density on a bond between two like atoms of a non-metal or metalloid to those atoms.", "The values leave out spin–orbit coupling.", "The remaining notes are on the crystal's structure and ground state.", "In our tests on oxides, the gap in r²SCAN with a U missed measured ones by 0.5 eV on average, and was about as often too wide as too narrow.", "r²SCAN+U can choose the wrong magnetic order, or give one to a crystal that really has none."], "caution": "The crystal's structure or ground state is in some doubt; see the notes after the results.", "structure": {"cell": {"a": 5.54, "b": 32.309, "c": 5.536, "beta": 90.18}, "sites": [["Sr", "8j", 0.242, 0.0573, 0.7572], ["Bi", "8j", 0.2131, 0.2115, 0.7553], ["Mn", "4i", 0.2497, 0, 0.2478], ["Nb", "8j", 0.2514, 0.3766, 0.7495], ["O", "2a", 0, 0, 0], ["O", "2b", 0, 0.5, 0], ["O", "2c", 0, 0, 0.5], ["O", "4g", 0, 0.1077, 0], ["O", "4g", 0, 0.2515, 0], ["O", "4g", 0, 0.3809, 0], ["O", "4h", 0, 0.1147, 0.5], ["O", "4h", 0, 0.2499, 0.5], ["O", "4h", 0, 0.3714, 0.5], ["O", "8j", 0.2066, 0.4417, 0.7131], ["O", "8j", 0.1795, 0.1797, 0.2156]], "relaxed_in": "r²SCAN+U (U = 1.7 eV on Mn)", "starting_structure": "a calculated one from the Materials Project"}, "values": {"mean_charges_e": {"Sr": 1.61, "Bi": 1.99, "Mn": 1.71, "Nb": 2.88, "O": -1.27}, "charges_of_unlike_sites_e": {"O1": -1.36, "O2": -1.32, "O3": -1.33, "O4": -1.31, "O5": -1.22, "O6": -1.28, "O7": -1.28, "O8": -1.23, "O9": -1.25, "O10": -1.34, "O11": -1.2}, "mean_basin_volumes_Å3": {"Sr": 15.5, "Bi": 19.1, "Mn": 9.5, "Nb": 8.9, "O": 13.2}}, "ground_state": {"method": "r²SCAN+U", "program": "our DFT code", "energy_above_hull_meV_per_atom": 35, "magnetic_order": "antiferromagnetic"}, "notes_on_the_results": {"notes": ["The remaining notes are on the crystal's structure and ground state.", "The crystal's relaxation moved far from the starting structure."]}, "run_times": {"this_property": ["Our DFT code, r²SCAN+U single point with Bader charges (37 atoms, 96 k-points, spin-polarised): 4.5 min on 16 vCPUs (AMD EPYC)."]}}